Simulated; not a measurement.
{"formula": "KLiGa2H8", "space_group": "R-3", "property": "spin–orbit splittings at the band edges", "method": {"name": "r²SCAN with spin–orbit coupling", "program": "dft", "known_error": "In our tests on 11 semiconductors with no atom heavier than tellurium, r²SCAN's split-off energies were typically 5% under the measured ones (in Carrier and Wei, arXiv:cond-mat/0403409), while its gaps are usually too narrow, and its spin splittings have had only one test against measurement (Sakano et al., arXiv:1205.3005)."}, "notes": ["The bands, and so the gap, were made self-consistent with spin–orbit coupling, with no atom moved.", "The crystal has an inversion, which with time reversal keeps every level twofold, so no band's spins are split.", "Coordinates of k are in the reciprocal axes of the conventional cell.", "The remaining notes are on the crystal's structure and ground state.", "The gap in r²SCAN is typically 20 to 30% too narrow, by our tests."], "values": {"r²SCAN_gap_without_the_coupling_eV": 5.48, "r²SCAN_gap_with_the_coupling_eV": 5.48, "valence_top_at": "near k = (0, 0.17, 0.33)", "conduction_bottom_at": "near k = (0.43, −0.42, 1.31)", "valence_spin_splitting_meV": 0, "valence_spin_splitting_coefficient_α_eV_Å": 0, "conduction_spin_splitting_meV": 0, "conduction_spin_splitting_coefficient_α_eV_Å": 0}, "structure": {"cell": {"a": 4.855, "c": 22.716}, "sites": [["K", "3a", 0, 0, 0], ["Li", "3b", 0, 0, 0.5], ["Ga", "6c", 0, 0, 0.2406], ["H", "6c", 0, 0, 0.3109], ["H", "18f", 0.0136, 0.3645, 0.887]], "relaxed_in": "r²SCAN", "starting_structure": "a calculated one, made by putting other elements into a structure from the Materials Project or the Crystallography Open Database and relaxing it with the learned potential PET-OMat"}, "ground_state": {"method": "r²SCAN", "program": "dft", "energy_above_hull_meV_per_atom": 11, "magnetic_order": "none"}, "notes_on_the_results": {"notes": ["Without the coupling, neither edge is a threefold level that lies clear of the other bands, so no split-off energy is given."]}, "run_times": {"this_property": ["r²SCAN+SOC single point with band energies (12 atoms, 64 k-points, with a search for the band edges over many further k-points): 8 s on 16 vCPUs (Intel Xeon)."]}}